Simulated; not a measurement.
{"formula": "Na4CuAgP2", "space_group": "C2/m", "property": "electric field gradients and quadrupole couplings", "method": {"name": "r²SCAN", "program": "our DFT code", "known_error": "In our tests on 74 crystals, 83 quadrupole couplings of various elements lay typically 10% from the measured ones, and within 25% four times in five, though small ones can be far off."}, "notes": ["The gradients are for atoms at rest. Vzz is the tensor's principal value of largest size. A coupling is the size of eQVzz/h, for the isotope's tabulated quadrupole moment Q (Stone, IAEA, INDC(NDS)-0833, 2021)."], "values": {"sites": {"Na": {"Vzz_1e21_V_per_m2": -0.64, "asymmetry": 0.44, "isotope": "23Na", "quadrupole_coupling_size_MHz": 1.6, "highest_NQR_line_MHz": 0.823}, "Cu": {"Vzz_1e21_V_per_m2": -9.5, "asymmetry": 0.26, "Vzz_axis": "towards a neighbouring P", "isotope": "63Cu", "quadrupole_coupling_size_MHz": 50.5, "highest_NQR_line_MHz": 25.5}, "Ag": {"Vzz_1e21_V_per_m2": -22.7, "asymmetry": 0.29}, "P": {"Vzz_1e21_V_per_m2": 2.21, "asymmetry": 0.28}}}, "structure": {"cell": {"a": 7.048, "b": 8.631, "c": 5.367, "beta": 92.27}, "sites": [["Na", "8j", 0.1411, 0.3256, 0.2477], ["Cu", "2a", 0, 0, 0], ["Ag", "2c", 0, 0, 0.5], ["P", "4i", 0.2695, 0, 0.2313]], "relaxed_in": "r²SCAN", "starting_structure": "a calculated one from the Open Quantum Materials Database"}, "ground_state": {"method": "r²SCAN", "program": "our DFT code", "energy_above_hull_meV_per_atom": 0, "magnetic_order": "none"}, "repeats": [{"of": "a calculation of field gradients", "report": ["Electric field gradients at Cu, by VASP in r²SCAN, for the crystal at rest. Vzz is the tensor's principal value of largest size, in 10²¹ V/m², and η its asymmetry. C_Q is the size of eQVzz/h, for ⁶³Cu, which has spin 3/2 and Q = −220 mb. Every atom is held where it was in our DFT code's calculation of the field gradients.", "Cu: Vzz = −9.79 towards a neighbouring P and η = 0.26, so ⁶³Cu has C_Q = 52.1 MHz and its NQR line at 26.3 MHz.", "Vzz at other sites: Na −0.67, Ag −22.7, P +2.16.", "In our tests in r²SCAN, gradients of over 10²¹ V/m² differed between the two codes by 2.5% in the median, and by 14% or more at one site in ten.", "The number of sites follows from the structure, which the repeat holds, so it isn't checked."]}], "notes_on_the_results": {"notes": ["By Löwdin's projections, Cu's d orbitals hold 9.78 electrons, and dxy + dx²−y² − (dxz + dyz)/2 − dz² is +0.15, with z along the axis of Vzz. These counts move charge from anions to cations, so they compare only between sites with like neighbours, and to about 0.03 electron. A positive imbalance makes Vzz more positive, but uneven p orbitals, which aren't counted, often outweigh it.", "The remaining notes are on the crystal's structure and ground state.", "At its size, the gap in r²SCAN is typically 20 to 40% too narrow, by our tests, and can be under half the real one."]}, "run_times": {"this_property": ["Our DFT code, r²SCAN single point with electric field gradients (8 atoms, 240 k-points): 16 s on 4 vCPUs (Intel Xeon).", "Our DFT code, r²SCAN single point (8 atoms, 240 k-points): 29 s on 4 vCPUs (Intel Xeon).", "Together these used 3.0 vCPU-minutes."]}}